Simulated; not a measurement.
{"formula": "NdTbCu2O2Te2", "space_group": "P4mm", "property": "effective masses", "method": {"name": "r²SCAN without spin–orbit coupling or phonons, as the bare bands' conductivity masses, averaged over each edge's carriers at 300 K", "program": "Our DFT code and BoltzTraP2 26.3.1", "known_error": "We have no test with 4f electrons in the core, and in our tests against HSE06 with spin–orbit coupling, r²SCAN's mean masses were 8% off for the electrons of 12 semiconductors and 13% off for the holes of nine, which were mostly too light."}, "notes": ["A carrier's mass is the harmonic mean over directions.", "The distance to the next band is the least at one k-point, among the states within 0.1 eV of the edge.", "Spin–orbit coupling on its heavy atoms can change the masses markedly.", "Real 4f levels, which are left out, can lie within the gap, and then take the place of a band edge.", "Coordinates of k are in the reciprocal axes of the conventional cell.", "The remaining notes are on the crystal's structure and ground state.", "Nd and Tb are calculated as trivalent, with their 4f electrons held in the core, so those moments and levels are left out. Their PAW files are pslibrary's, regenerated with an added f projector that was set by agreement with VASP.", "Tb's filled 4f level can really lie above the anions' bands, and narrow the gap greatly.", "r²SCAN puts Cu's and Ag's filled d levels too high, so such a compound's gap is typically 0.6 to 1.1 eV too narrow, and can close.", "With spin–orbit coupling a gap in r²SCAN is usually too narrow, so it needn't be nearer the real one than the gap without.", "The ground state's values with spin–orbit coupling are our DFT code's without it, plus the changes that VASP finds in r²SCAN, since our DFT code can't add it with our PAW files that hold 4f electrons in the core."], "caution": "Some of these results are doubtful; see the notes after them.", "structure": {"cell": {"a": 4.05, "c": 9.399}, "sites": [["Nd", "1a", 0, 0, 0], ["Tb", "1b", 0.5, 0.5, 0.2384], ["Cu", "2c", 0.5, 0, 0.6201], ["O", "2c", 0.5, 0, 0.1278], ["Te", "1a", 0, 0, 0.4394], ["Te", "1b", 0.5, 0.5, 0.8021]], "relaxed_in": "r²SCAN", "starting_structure": "a calculated one from the Open Quantum Materials Database"}, "values": {"electron_mass_mₑ": 1.2, "electron_masses_by_direction_mₑ": {"in the ab plane": 2.6, "along c": 0.6}, "electron_density_of_states_mass_mₑ": 2.7, "effective_density_of_conduction_states_at_300_K_per_cm3": 1.1e+20, "conduction_bottom_at": "near k = (0.48, 0.42, 0)", "distance_to_the_next_conduction_band_eV": 0.07, "hole_mass_mₑ": 0.56, "hole_masses_by_direction_mₑ": {"in the ab plane": 0.4, "along c": 2.4}, "hole_density_of_states_mass_mₑ": 2.4, "effective_density_of_valence_states_at_300_K_per_cm3": 9.2e+19, "valence_top_at": "Γ", "distance_to_the_next_valence_band_eV": 0.0}, "ground_state": {"method": "r²SCAN", "program": "our DFT code", "energy_above_hull_meV_per_atom": 36, "magnetic_order_without_4f_moments": "none"}, "notes_on_the_results": {"notes": ["Two bands meet at the valence top, to within 5 meV.", "HSE06 puts the conduction bottom at M, so the electrons' masses may differ from these.", "The remaining notes are on the crystal's structure and ground state.", "The ground state's band edges weren't searched for again with spin–orbit coupling, so its gap with that may be too wide."]}, "run_times": {"this_property": ["Our DFT code, r²SCAN single point with band energies, 3 runs (8 atoms, 64 k-points): from 10 s (bands at 2 k-points) to 60 s (bands at 186 k-points) on 4 vCPUs (Intel Xeon), summing to 88 s.", "Our DFT code, r²SCAN single point with band energies, 4 runs (8 atoms, 64 k-points): from 13 s to 30 s (both of those: bands at 320 k-points) on 16 vCPUs (Intel Xeon), summing to 75 s.", "BoltzTraP2, band interpolation and Boltzmann transport (8 atoms, 6 bands, 690 irreducible k-points): 25 s on 4 vCPUs (AMD EPYC).", "Together these used 28 vCPU-minutes."]}}